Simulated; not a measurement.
{"formula": "BaSeO3", "space_group": "P2_1/m", "property": "elastic stiffness", "method": {"name": "r²SCAN, from the stresses under strains of about 1% with the atoms relaxed, at 0 K", "program": "dft", "known_error": "In our tests of r²SCAN on semiconductors and insulators without moments, the bulk modulus was typically 6% from the measured one (167 crystals), and the shear modulus 4%, mostly too high (57)."}, "notes": ["The constants are the independent ones, in Voigt's notation, with x along a and y in the plane of a and b.", "The first three moduli are a polycrystal's, as Hill's means of Reuss's and Voigt's bounds, and they give the sound speeds and the Debye temperature. The hydrostatic bulk modulus is a single crystal's, in the limit of zero pressure. The minimum conductivity is Cahill's estimate of what vibrations alone would carry in the same solid fully disordered, at high temperature, and isn't the crystal's.", "An elastically stable crystal can still have unstable vibrations.", "The remaining notes are on the crystal's structure and ground state.", "The gap in r²SCAN is typically 20 to 30% too narrow, by our tests."], "structure": {"cell": {"a": 4.71, "b": 5.658, "c": 6.866, "beta": 107.11}, "sites": [["Ba", "2e", 0.1566, 0.25, 0.292], ["Se", "2e", 0.4322, 0.25, 0.838], ["O", "2e", 0.8069, 0.25, 0.8808], ["O", "4f", 0.3236, 0.017, 0.6768]], "relaxed_in": "r²SCAN", "starting_structure": "a calculated one from the Materials Project"}, "values": {"bulk_modulus_GPa": 50.4, "shear_modulus_GPa": 26.6, "young_modulus_GPa": 67.8, "poisson_ratio": 0.28, "elastically_stable": true, "elastic_constants_GPa": {"C11": 97.0, "C12": 46.5, "C13": 28.5, "C22": 95.0, "C23": 23.3, "C33": 83.2, "C44": 18.9, "C55": 24.7, "C66": 37.3, "C15": 7.2, "C25": 3.8, "C35": 11.7, "C46": 5.6}, "density_g_per_cm3": 5.02, "hydrostatic_bulk_modulus_GPa": 48.3, "bulk_modulus_bounds_GPa": [48.3, 52.4], "shear_modulus_bounds_GPa": [25.2, 28.0], "universal_anisotropy_index": 0.64, "bulk_over_shear_modulus": 1.9, "young_moduli_along_x_y_z_GPa": [70.1, 71.4, 69.8], "linear_compressibilities_along_x_y_z_per_TPa": [5.17, 5.93, 9.56], "longitudinal_sound_speed_km_per_s": 4.13, "transverse_sound_speed_km_per_s": 2.3, "mean_sound_speed_km_per_s": 2.56, "debye_temperature_K": 294, "minimum_lattice_thermal_conductivity_W_per_m_K": 0.72}, "ground_state": {"method": "r²SCAN", "program": "dft", "energy_above_hull_meV_per_atom": 0, "magnetic_order": "none"}, "run_times": {"this_property": ["r²SCAN relaxation in a fixed cell for the elastic constants, 9 runs (10 atoms, 120 k-points): from 8 s (6 steps) to 27 s (5 steps) on 16 vCPUs (Intel Xeon), summing to 2.0 min."]}}